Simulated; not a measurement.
{"formula": "Ba3Zn11", "space_group": "Immm", "property": "Bader charges", "method": {"name": "r²SCAN, with Bader's analysis of the density", "program": "our DFT code", "known_error": "In our tests on over 100 crystals, our DFT code's and VASP's mean charges of an element differed by 0.01 e in the median, and by about 0.3 e at most, in perchlorates, where our DFT code's match a calculation with all the electrons."}, "notes": ["Sites are numbered by element in the order of the structure's list, and are given only where an element's atoms differ by 0.05 e or more.", "A Bader charge is not an oxidation state: in a salt it's usually smaller, and in an alloy it also counts how the atoms share the space.", "Our own script averages the atoms' charges, and gives any maximum of the density on a bond between two like atoms of a non-metal or metalloid to those atoms.", "Electrons between the atoms, as in an electride, count as an atom's unless the density has a maximum there."], "caution": "The crystal's structure or ground state is in some doubt; see the notes after the results.", "values": {"mean_charges_e": {"Ba": 1.17, "Zn": -0.32}, "charges_of_unlike_sites_e": {"Ba1": 1.11, "Ba2": 1.2, "Zn1": -0.28, "Zn2": -0.09, "Zn3": -0.36, "Zn4": -0.41}, "mean_basin_volumes_Å3": {"Ba": 27.7, "Zn": 21.4}}, "structure": {"cell": {"a": 4.428, "b": 9.119, "c": 15.772}, "sites": [["Ba", "2a", 0, 0, 0], ["Ba", "4i", 0, 0, 0.2771], ["Zn", "2d", 0.5, 0, 0.5], ["Zn", "4h", 0, 0.1566, 0.5], ["Zn", "8l", 0, 0.2968, 0.1085], ["Zn", "8l", 0, 0.3483, 0.3701]], "relaxed_in": "r²SCAN", "starting_structure": "a guess, made by putting other elements into a known structure and scaling its cell"}, "ground_state": {"method": "r²SCAN", "program": "our DFT code", "energy_above_hull_meV_per_atom": 88, "magnetic_order": "none"}, "notes_on_the_results": {"notes": ["The remaining notes are on the crystal's structure and ground state.", "The crystal's relaxation moved far from the starting structure.", "Started from a learned potential's guess instead, DFT relaxes the crystal into another form, with space group Immm and 22.56 Å³ per atom, which is 26 meV per atom lower.", "Another structure of this formula, one from Alexandria in space group Immm too but with its atoms arranged differently, lies 25 meV per atom below the crystal."]}, "run_times": {"this_property": ["Our DFT code, r²SCAN single point with Bader charges (14 atoms, 288 k-points): 16 s on 16 vCPUs (AMD EPYC)."]}}